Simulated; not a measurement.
{"formula": "FeNi15Cu4", "space_group": "P4/mmm", "property": "Mössbauer parameters", "of": {"nucleus": "57Fe"}, "method": {"name": "r²SCAN", "program": "dft", "known_error": ""}, "notes": ["The parameters are for atoms at rest. Velocities are for the γ ray of 14.41 keV. The splitting has the sign of eQVzz, for the excited level's tabulated quadrupole moment Q of +160 mb (Stone, IAEA, INDC(NDS)-0833, 2021).", "The isomer shift is against α-iron, at room temperature, from the density at the nucleus by a straight line that is fitted to the measured shifts of 37 sites. A negative field opposes the moment. The field's orbital and dipolar parts are left out. It isn't given as a value for a metal that is under two thirds Fe or has a platinum metal, since in our tests it was 8 to 20 T too small in FeNi, FePt and FeRh, so a small one can even have the wrong sign.", "The gradients are those of the magnetic state, whose order, uneven filling of the orbitals or slight distortion can give a site a gradient or an asymmetry that the structure's symmetry forbids.", "The remaining notes are on the crystal's structure and ground state.", "r²SCAN puts the magnetic metals Cr, Fe and Co too low in energy beside many of their compounds, so one that has been made can seem unstable, most of all where that element is among its competing phases.", "r²SCAN can give a metal moments that are too large, or that the real one lacks, and can choose the wrong order."], "caution": "The crystal's structure or ground state is in some doubt; see the notes after the results.", "values": {"sites": {"Fe": {"isomer_shift_mm_per_s": -0.05, "quadrupole_splitting_mm_per_s": -0.09, "Vzz_1e21_V_per_m2": -0.51, "asymmetry": 0, "Vzz_axis": "along c", "contact_hyperfine_field_T": null, "spin_moment_in_atomic_sphere_μB": 3.13}}}, "structure": {"cell": {"a": 3.503, "c": 17.484}, "sites": [["Fe", "1a", 0, 0, 0], ["Ni", "1c", 0.5, 0.5, 0], ["Ni", "2e", 0, 0.5, 0.5], ["Ni", "2h", 0.5, 0.5, 0.2], ["Ni", "2h", 0.5, 0.5, 0.4003], ["Ni", "4i", 0, 0.5, 0.0995], ["Ni", "4i", 0, 0.5, 0.3002], ["Cu", "2g", 0, 0, 0.2006], ["Cu", "2g", 0, 0, 0.3999]], "relaxed_in": "r²SCAN", "starting_structure": "a calculated one from the Alexandria database"}, "ground_state": {"method": "r²SCAN", "program": "dft", "energy_above_hull_meV_per_atom": 43, "magnetic_order": "ferromagnetic", "kind_of_order_is_decided_in_this_method": false}, "notes_on_the_results": {"notes": ["At Fe the calculation gives a contact hyperfine field of −10.8 T.", "By Löwdin's projections, Fe's d orbitals hold 6.60 electrons, and dxy + dx²−y² − (dxz + dyz)/2 − dz² is −0.02, with z along the axis of Vzz. These counts move charge from anions to cations, so they compare only between sites with like neighbours, and to about 0.03 electron. A positive imbalance makes Vzz more positive, but uneven p orbitals, which aren't counted, often outweigh it.", "The remaining notes are on the crystal's structure and ground state.", "The magnetic order is undecided, since the lowest states are too close to rank with confidence."]}, "run_times": {"this_property": ["r²SCAN single point with electric field gradients, 2 runs (20 atoms, spin-polarised): 2.2 min (392 k-points) and 3.3 min (900 k-points) on 16 vCPUs (Intel Xeon).", "r²SCAN single point (20 atoms, 1,024 k-points, spin-polarised): 4.5 min on 16 vCPUs (Intel Xeon).", "Together these used 2.7 vCPU-hours."]}}